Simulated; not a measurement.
{"formula": "Sr3GaAl3", "space_group": "C2/m", "property": "orbital make-up of the electronic states", "method": {"name": "r²SCAN, with Löwdin's projections of the states", "program": "our DFT code", "known_error": "In our tests on 61 crystals, our DFT code and VASP agreed within 0.05 eV on a centre and 1 point on a share nine times in ten, but another choice of orbitals often changes a share by 10 to 60% of itself, and typically moves a centre by 0.1 eV, or by 0.3 for an early metal's d and 0.7 for a metal's p."}, "notes": ["Our DFT code projects the states on free atoms' orbitals, made orthogonal by Löwdin's method, and our own script averages over energy, so counts and shares are approximate.", "A shell's centre is the mean energy of the middle 80% of its filled states, over all its element's atoms, and its marks are the means around their 10% and 90% points. Its count includes its share of the bonds, so a formally empty shell has one too.", "Energies are from the Fermi level, and states are counted down to −17 eV. A shell may have gaps between its marks, so its centre is a mean and needn't be a level. Weight in a distant band can pull a mark far out, and the centre too.", "Densities of states are of both spins, and are converged to about 5%, except beside narrow peaks and in dips. Those at the Fermi level are averaged over about 0.1 eV, so beside a steep edge they take in its tail.", "The rest of the states lies in shells that aren't named, such as most elements' outer s, or in no orbital, as between the atoms. Most metals' empty p shells aren't projected on, so their neighbours' counts and shares take in part of that weight.", "The empty d shell of Sr is projected on for the shares, and not for the counts.", "The d shell of Sr is wide enough to take in part of the neighbours' states, so its weight at the Fermi level can be too high."], "values": {"filled_shells": {"Ga 4s": {"electrons_per_atom": 1.2, "centre_eV": -6.55, "lower_mark_eV": -8.6, "upper_mark_eV": -2.8}, "Ga 4p": {"electrons_per_atom": 2.8, "centre_eV": -2.49, "lower_mark_eV": -5.5, "upper_mark_eV": -0.6}, "Al 3p": {"electrons_per_atom": 2.7, "centre_eV": -1.7, "lower_mark_eV": -5.2, "upper_mark_eV": -0.3}}, "states_at_the_fermi_level_per_eV_per_atom": 0.41, "mean_states_per_eV_per_atom_in_ranges_from_the_fermi_level": {"−1.5 to 0 eV": 0.61, "−0.3 to 0 eV": 0.51, "0 to 0.3 eV": 0.41, "0 to 1.5 eV": 0.58}, "shares_at_the_fermi_level_percent": {"Al 3p": 45, "Sr 4d": 40, "Ga 4p": 7, "the rest": 8}, "states_at_the_fermi_level_per_eV_per_atom_of_its_element": {"Sr 4d": 0.37, "Ga 4s": 0.007, "Ga 4p": 0.21, "Al 3p": 0.43}}, "structure": {"cell": {"a": 12.368, "b": 4.396, "c": 15.952, "beta": 108.75}, "sites": [["Sr", "4i", 0.0126, 0, 0.3876], ["Sr", "4i", 0.1162, 0, 0.9228], ["Sr", "4i", 0.2424, 0, 0.234], ["Ga", "4i", 0.2851, 0, 0.6201], ["Al", "4i", 0.3119, 0, 0.462], ["Al", "4i", 0.4074, 0, 0.9226], ["Al", "4i", 0.4654, 0, 0.769]], "relaxed_in": "r²SCAN", "starting_structure": "a calculated one from the Alexandria database"}, "ground_state": {"method": "r²SCAN", "program": "our DFT code", "energy_above_hull_meV_per_atom": 53, "magnetic_order": "none"}, "notes_on_the_results": {"notes": ["Within 1.5 eV of the Fermi level the density of states, per eV and atom and averaged over about 0.1 eV, is highest (0.74) at +1.40 eV. Within 1.5 eV of the Fermi level it is lowest (0.37) at +0.10 eV."]}, "run_times": {"this_property": ["Our DFT code, r²SCAN single point with density of states, 2 runs (14 atoms, 9×9×9 k-mesh, 16×16×16 k-mesh for the density of states): 6.1 to 7.3 min each on 16 vCPUs (Intel Xeon).", "Of these, the runs added for the analysis of the shells (methods run: r²SCAN) used 98 vCPU-minutes.", "Of these, the runs added for the analysis of the Fermi level (methods run: r²SCAN) used 1.9 vCPU-hours.", "A calculation may also rest on runs that weren't added for it."]}}